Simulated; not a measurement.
{"material": "amorphous SiO₂/largely crystalline HfO₂ with an oxide layer of 50% B and 50% Ca", "family": "dipole layers between amorphous silica and largely crystalline hafnia", "design": {"dopant": "Ca", "codopant": "B", "share": 50}, "added_cations_1e14_per_cm2": {"B": 3.63, "Ca": 3.63}, "method": "Learned potentials made this structure. NEP89 quenched the two films, and PET-MAD relaxed them, and then, with every mass set to 25 u, melted the middle of the stack at 5000 K, held it at 3200 K for 4.5 ps, cooled it to 1400 K in 9 ps and then to 100 K, and relaxed it. r²SCAN at 500 eV (PAW, Γ point, dipole correction) then relaxed it for up to 12 steps, towards 0.12 eV/Å. Atoms tagged 0 stayed where the potentials put them, and those tagged 2 moved as one body. The undoped stacks' and crystalline oxides' values were calculated beforehand in the DFT code, with the same PAW files. A threshold shift is the vacuum step of a blank, which is the same stack with a layer of HfO₂, less this stack's.", "check_against_measurements": "This method missed its check: for six elements, differences between mean shifts were 0.32 V off, where 0.25 was allowed and predicting no change gives 0.44. That supports a large change's direction, and not its size. The other quantities are unchecked. No measured shift was compared for B. No measured shift was compared for Ca.", "limits": "There is no silicon channel, gate metal or fixed charge, and the layer was put at the interface by hand. The potentials have no explicit long-range electrostatics. PET-MAD's energies favour large dipoles more than r²SCAN's do, so it probably exaggerates differences between layers. The slab's free faces can set its gap. The melt's height is fixed by an assumed volume for each oxide, which the added thickness mostly repeats.", "note": "This is one small glass. Its step scatters from glass to glass by 0.6 to 1.2 V, depending on the layer, so only the mean of many is a prediction. A state's shares are as the DFT code divides it among the atoms, and another division would give other shares.", "zero_of_the_shifts": "The blank only adds HfO₂ to HfO₂, which should shift nothing, yet its vacuum step lies 0.26 ± 0.05 V from that of the stack with no layer, for an unknown cause. So the zero of these shifts is unsure by about that much, and those from the blank were mostly more negative than the measured ones.", "threshold_shift_of_all_cells_V": {"mean": -0.657, "standard_error": 0.076, "cells": 128, "mean_from_the_stack_with_no_layer": -0.392}, "r2SCAN": {"vacuum_step_hafnia_less_silica_eV": -0.94, "slab_gap_eV": 3.645, "highest_filled_state_shares": {"O": 0.94, "Si": 0.0, "Hf": 0.01, "Ca": 0.02, "B": 0.03}, "lowest_empty_state_shares": {"O": 0.4, "Si": 0.0, "Hf": 0.6, "Ca": 0.0, "B": 0.0}, "threshold_shift_V": 0.024, "largest_force_left_eV_per_angstrom": 0.102, "dopants": {"B": {"effective_coordination_number": 2.68, "oxygen_bond_angstrom": 1.348, "share_of_its_oxygens_on_Si": 0.0, "share_of_its_oxygens_on_Hf": 0.7}, "Ca": {"effective_coordination_number": 4.53, "oxygen_bond_angstrom": 2.352, "share_of_its_oxygens_on_Si": 0.25, "share_of_its_oxygens_on_Hf": 0.62}}, "Si_O_Si_bridges": 47, "oxygens_on_one_Si": 2, "O_O_bonds": 0}, "structure_from_the_learned_potentials": {"cell_angstrom": [10.5, 10.5, 29.0], "elements": "O O O O O O O O O O Si O O Si O Si O Si Si Si O O Si O Si Si O O O O O O O O O Si Si Si Si O O O O Si Si Si Si O O O O O O Si O Si Si Si O Si Si O O O Si O O O O O O O O O Hf O O Hf O O O O Hf Hf O Hf Hf O O O O O O O Hf Hf Hf O O O Hf O O O O Hf O O O O O Hf Hf O O O O Hf O O O Hf Hf O O Hf Hf O O O Hf O Hf O O Hf Hf O Hf O Hf O O O Ca O Ca B Ca B O O O O O O Ca B O B O O", "tags": "111111010110011001101100110001111110100000001100101011010100010101000000212212122222111121121111122112211112221212222211212122112222211111212211111111111111111111", "positions_angstrom": [[2.227, 4.738, 12.016], [4.903, 9.188, 12.766], [9.378, 10.133, 10.938], [1.303, 0.396, 10.03], [10.165, 5.299, 11.167], [0.226, 4.115, 13.441], [4.453, 9.65, 6.869], [9.65, 0.463, 13.566], [8.537, 1.467, 6.421], [8.299, 6.989, 10.873], [3.746, 5.16, 11.704], [7.376, 3.233, 5.108], [0.946, 4.693, 7.11], [3.902, 2.405, 12.278], [5.676, 10.465, 10.578], [6.876, 3.673, 9.031], [5.668, 2.308, 6.633], [5.716, 10.473, 12.18], [1.698, 1.942, 10.284], [7.638, 4.477, 6.149], [7.668, 4.597, 10.101], [6.945, 2.118, 9.563], [7.037, 1.801, 5.893], [3.736, 7.984, 8.928], [1.429, 3.427, 12.64], [10.341, 10.271, 9.651], [4.227, 7.091, 6.522], [0.634, 2.072, 6.701], [2.06, 8.692, 7.003], [8.932, 8.528, 12.972], [4.644, 3.853, 12.074], [3.888, 5.664, 10.191], [7.266, 0.014, 12.621], [0.772, 2.513, 11.484], [0.767, 6.798, 13.338], [10.15, 5.696, 7.133], [8.159, 7.168, 12.498], [1.544, 3.213, 7.439], [5.978, 0.838, 9.28], [6.539, 0.26, 5.516], [0.088, 8.867, 8.835], [5.784, 6.479, 8.498], [7.687, 3.846, 7.647], [4.573, 2.698, 7.759], [5.256, 7.632, 12.465], [4.728, 6.928, 9.62], [0.469, 8.68, 7.253], [9.09, 5.178, 6.008], [5.479, 7.603, 10.853], [5.279, 3.87, 8.673], [6.667, 7.226, 13.075], [10.352, 9.984, 6.477], [3.215, 2.009, 10.866], [8.867, 10.113, 12.498], [9.738, 0.863, 8.608], [10.359, 5.606, 12.804], [5.798, 6.813, 6.891], [8.941, 5.652, 10.151], [4.536, 1.378, 8.714], [9.944, 0.983, 7.007], [3.575, 8.362, 7.339], [8.818, 5.916, 13.273], [6.461, 5.6, 6.062], [4.385, 5.104, 18.205], [6.073, 9.755, 6.732], [4.963, 1.298, 12.729], [9.519, 5.755, 8.626], [6.605, 8.215, 6.58], [3.15, 3.108, 7.098], [6.627, 10.364, 8.148], [1.504, 2.949, 9.026], [10.481, 7.232, 6.736], [4.606, 1.3, 22.075], [4.196, 7.769, 17.931], [1.104, 8.021, 23.465], [1.101, 9.275, 21.881], [8.742, 2.435, 17.315], [6.352, 5.437, 22.364], [4.527, 2.282, 18.172], [1.106, 6.55, 22.077], [6.352, 4.062, 23.835], [8.1, 9.277, 21.882], [9.853, 5.438, 22.364], [4.605, 2.77, 23.466], [10.118, 6.416, 16.362], [2.834, 1.212, 18.676], [9.921, 6.509, 18.448], [9.773, 5.203, 20.217], [8.103, 6.553, 22.074], [6.245, 2.153, 15.118], [2.876, 2.655, 20.07], [1.106, 4.024, 21.885], [4.749, 7.625, 15.157], [6.254, 7.914, 19.844], [2.767, 6.362, 18.632], [1.109, 9.005, 19.784], [3.967, 8.975, 16.179], [2.855, 1.622, 23.892], [2.853, 4.063, 23.843], [1.245, 10.356, 18.232], [6.097, 0.972, 18.399], [9.848, 1.623, 23.892], [2.855, 6.874, 23.892], [2.853, 7.816, 20.118], [1.132, 7.635, 18.262], [10.088, 1.076, 18.437], [9.854, 7.904, 20.053], [6.353, 9.314, 23.84], [8.104, 1.305, 22.066], [4.603, 6.552, 22.073], [2.867, 10.409, 20.248], [9.851, 0.187, 22.365], [4.657, 3.818, 19.671], [6.352, 6.871, 23.891], [9.853, 6.873, 23.89], [4.609, 9.276, 21.88], [4.6, 4.025, 21.883], [2.853, 0.188, 22.364], [8.216, 7.615, 18.151], [9.77, 2.621, 19.817], [1.102, 1.3, 22.081], [4.532, 8.935, 19.76], [4.605, 8.021, 23.464], [10.012, 10.458, 20.184], [2.854, 9.314, 23.833], [8.103, 2.771, 23.461], [8.116, 3.864, 19.826], [8.138, 0.004, 18.51], [8.103, 4.029, 21.879], [6.358, 1.62, 23.889], [8.102, 8.022, 23.466], [9.852, 4.065, 23.836], [6.356, 0.185, 22.364], [2.873, 5.139, 20.269], [4.404, 10.271, 18.14], [1.084, 3.733, 19.787], [8.057, 8.83, 19.783], [6.584, 2.602, 19.508], [1.103, 2.773, 23.469], [6.153, 10.455, 20.138], [2.854, 5.435, 22.369], [9.848, 9.314, 23.837], [8.514, 4.731, 17.942], [6.4, 5.066, 20.156], [6.214, 6.472, 18.066], [6.87, 10.497, 16.624], [2.723, 6.581, 14.553], [0.319, 5.241, 16.054], [8.561, 1.717, 15.019], [8.123, 10.332, 17.082], [1.093, 5.127, 18.407], [4.408, 0.436, 15.418], [2.192, 8.593, 15.571], [4.129, 6.44, 12.683], [1.599, 5.176, 15.753], [9.988, 4.034, 16.135], [0.014, 8.388, 15.061], [5.335, 1.292, 15.233], [2.659, 2.596, 13.342], [9.088, 3.754, 17.105], [9.342, 10.375, 16.515], [1.193, 2.345, 18.189]]}, "structure_after_r2SCAN": {"cell_angstrom": [10.5, 10.5, 29.0], "elements": "O O O O O O O O O O Si O O Si O Si O Si Si Si O O Si O Si Si O O O O O O O O O Si Si Si Si O O O O Si Si Si Si O O O O O O Si O Si Si Si O Si Si O O O Si O O O O O O O O O Hf O O Hf O O O O Hf Hf O Hf Hf O O O O O O O Hf Hf Hf O O O Hf O O O O Hf O O O O O Hf Hf O O O O Hf O O O Hf Hf O O Hf Hf O O O Hf O Hf O O Hf Hf O Hf O Hf O O O Ca O Ca B Ca B O O O O O O Ca B O B O O", "tags": "111111010110011001101100110001111110100000001100101011010100010101000000212212122222111121121111122112211112221212222211212122112222211111212211111111111111111111", "positions_angstrom": [[2.202, 4.749, 12.022], [4.956, 9.21, 12.788], [9.406, 10.126, 10.951], [1.314, 0.403, 10.021], [10.152, 5.312, 11.171], [0.202, 4.11, 13.44], [4.453, 9.65, 6.869], [9.69, 0.366, 13.603], [8.537, 1.467, 6.421], [8.259, 6.974, 10.859], [3.719, 5.183, 11.714], [7.376, 3.233, 5.108], [0.946, 4.693, 7.11], [3.894, 2.425, 12.294], [5.702, 10.476, 10.591], [6.876, 3.673, 9.031], [5.668, 2.308, 6.633], [5.744, 10.505, 12.193], [1.702, 1.95, 10.29], [7.638, 4.477, 6.149], [7.668, 4.588, 10.102], [6.946, 2.118, 9.553], [7.037, 1.801, 5.893], [3.736, 7.984, 8.928], [1.411, 3.431, 12.646], [10.352, 10.274, 9.651], [4.227, 7.091, 6.522], [0.634, 2.072, 6.701], [2.06, 8.692, 7.003], [8.85, 8.5, 12.956], [4.624, 3.885, 12.108], [3.886, 5.664, 10.196], [7.297, 0.081, 12.63], [0.765, 2.517, 11.484], [0.704, 6.788, 13.381], [10.15, 5.696, 7.133], [8.103, 7.135, 12.483], [1.544, 3.213, 7.439], [5.978, 0.838, 9.28], [6.539, 0.26, 5.516], [0.088, 8.867, 8.835], [5.784, 6.479, 8.498], [7.687, 3.846, 7.647], [4.573, 2.698, 7.759], [5.223, 7.643, 12.467], [4.724, 6.928, 9.621], [0.469, 8.68, 7.253], [9.09, 5.178, 6.008], [5.455, 7.622, 10.855], [5.279, 3.87, 8.673], [6.612, 7.15, 13.067], [10.352, 9.984, 6.477], [3.218, 2.033, 10.873], [8.88, 10.084, 12.504], [9.738, 0.863, 8.608], [10.318, 5.596, 12.815], [5.798, 6.813, 6.891], [8.932, 5.65, 10.148], [4.536, 1.378, 8.714], [9.944, 0.983, 7.007], [3.575, 8.362, 7.339], [8.77, 5.888, 13.256], [6.461, 5.6, 6.062], [4.264, 4.929, 18.294], [6.073, 9.755, 6.732], [4.96, 1.317, 12.735], [9.519, 5.755, 8.626], [6.605, 8.215, 6.58], [3.15, 3.108, 7.098], [6.627, 10.364, 8.148], [1.504, 2.949, 9.026], [10.481, 7.232, 6.736], [4.477, 1.099, 22.157], [4.071, 7.6, 17.988], [0.975, 7.82, 23.547], [0.972, 9.074, 21.963], [8.724, 2.261, 17.296], [6.224, 5.235, 22.446], [4.404, 2.105, 18.284], [0.977, 6.348, 22.159], [6.223, 3.86, 23.916], [7.971, 9.076, 21.964], [9.724, 5.237, 22.446], [4.476, 2.568, 23.548], [10.003, 6.31, 16.43], [2.704, 1.05, 18.776], [9.8, 6.344, 18.521], [9.664, 5.021, 20.299], [7.974, 6.351, 22.156], [6.187, 1.997, 15.181], [2.75, 2.474, 20.168], [0.978, 3.822, 21.967], [4.666, 7.592, 15.197], [6.126, 7.739, 19.908], [2.644, 6.187, 18.696], [0.982, 8.824, 19.865], [3.862, 8.881, 16.275], [2.726, 1.42, 23.974], [2.724, 3.861, 23.925], [1.104, 10.19, 18.324], [5.977, 0.783, 18.474], [9.72, 1.422, 23.974], [2.726, 6.672, 23.974], [2.734, 7.626, 20.192], [1.01, 7.469, 18.346], [9.954, 0.908, 18.523], [9.727, 7.717, 20.13], [6.224, 9.112, 23.922], [7.975, 1.104, 22.148], [4.475, 6.35, 22.155], [2.746, 10.221, 20.327], [9.722, -0.014, 22.447], [4.538, 3.643, 19.749], [6.223, 6.669, 23.973], [9.724, 6.672, 23.972], [4.481, 9.075, 21.962], [4.472, 3.823, 21.965], [2.724, -0.014, 22.446], [8.089, 7.442, 18.234], [9.63, 2.437, 19.891], [0.974, 1.098, 22.163], [4.404, 8.749, 19.838], [4.476, 7.82, 23.546], [9.856, 10.265, 20.263], [2.725, 9.113, 23.915], [7.974, 2.57, 23.543], [8.001, 3.702, 19.907], [8.027, -0.186, 18.548], [7.975, 3.828, 21.961], [6.229, 1.419, 23.971], [7.974, 7.82, 23.548], [9.723, 3.863, 23.918], [6.227, -0.017, 22.446], [2.74, 4.955, 20.336], [4.28, 10.099, 18.211], [0.96, 3.569, 19.864], [7.938, 8.659, 19.859], [6.508, 2.426, 19.524], [0.974, 2.571, 23.551], [6.041, 10.276, 20.21], [2.725, 5.233, 22.451], [9.72, 9.113, 23.919], [8.463, 4.533, 18.009], [6.275, 4.878, 20.236], [6.088, 6.315, 18.108], [6.727, 10.313, 16.686], [2.651, 6.535, 14.571], [0.235, 5.158, 16.11], [8.487, 1.522, 15.055], [7.989, 10.137, 17.12], [0.972, 4.955, 18.47], [4.304, 0.334, 15.48], [2.099, 8.498, 15.649], [4.062, 6.485, 12.675], [1.522, 5.156, 15.809], [9.947, 3.928, 16.177], [-0.074, 8.323, 15.148], [5.256, 1.161, 15.301], [2.643, 2.605, 13.348], [9.05, 3.596, 17.137], [9.192, 10.163, 16.522], [1.066, 2.179, 18.296]]}, "run_times": ["melt and quench of 2 cells with the learned potential PET-MAD, 64 runs (162 atoms): 2,116 to 6,489 s each on 4 vCPUs (AMD EPYC, Intel Xeon).", "r²SCAN relaxation, 128 runs (162 atoms): 113 to 1,052 s each on 16 vCPUs (AMD EPYC, Intel Xeon).", "HSE06 single point, 4 runs (162 atoms): 430 to 796 s each on 16 vCPUs (AMD EPYC, Intel Xeon)."]}